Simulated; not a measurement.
{"formula": "Te3Se4", "space_group": "C2/m", "property": "relaxed structure and formation energy", "method": {"name": "r²SCAN+rVV10", "program": "dft", "known_error": "On crystals of molecules or chains in our tests, it missed measured formation enthalpies by 0.07 eV per atom and volumes by 3% on average. Its competing phases and elements may have used one too. Put on one zero, their energies agreed within 0.13 meV per atom in nine of ten, but about one magnetic run in fifty ended in another state."}, "notes": ["The values with spin–orbit coupling rest on a further run, with no atom moved. All the others leave it out.", "The hull is built from a list of measured and predicted phases of these elements, in the same method. Most of those were relaxed by a learned potential and then loosely by DFT, which in a few left the potential's cell as it was.", "The states at the Fermi level are averaged over about 0.1 eV.", "A label such as Te1 counts that element's sites, in the structure's order.", "The formation energy is relative to trigonal Te and trigonal Se.", "Our list of phases has no other structure of this formula, so none was compared."], "caution": "Some of these results are doubtful; see the notes after them.", "structure": {"cell": {"a": 14.016, "b": 3.779, "c": 8.933, "beta": 116.45}, "sites": [["Te", "2a", 0, 0, 0], ["Te", "4i", 0.2936, 0, 0.3259], ["Se", "4i", 0.1092, 0, 0.45], ["Se", "4i", 0.3418, 0, 0.9466]], "relaxed_in": "r²SCAN+rVV10", "before_relaxation": {"source": "a calculated one from the Open Quantum Materials Database", "space_group": "C2/m", "cell": {"a": 16.416, "b": 3.803, "c": 8.438, "beta": 117.02}, "sites": [["Te", "2a", 0, 0, 0], ["Te", "4i", 0.2577, 0, 0.2794], ["Se", "4i", 0.1384, 0, 0.4997], ["Se", "4i", 0.3722, 0, 0.9952]]}}, "values": {"formation_energy_eV_per_atom": 0.112, "energy_above_hull_meV_per_atom": 127, "cohesive_energy_eV_per_atom": 2.51, "band_gap_eV": 0.0, "states_at_fermi_level_per_eV_per_atom": 0.29, "unenhanced_sommerfeld_coefficient_mJ_per_K2_per_mol_of_atoms": 0.68, "density_g_per_cm3": 5.48, "volume_Å3_per_atom": 30.26, "magnetic_order": "none", "formation_energy_with_spin_orbit_eV_per_atom": 0.112, "band_gap_with_spin_orbit_eV": 0.0, "states_at_fermi_level_with_spin_orbit_per_eV_per_atom": 0.29, "dimensions_of_bonding": 1, "is_polar": false, "nearest_neighbours_Å": {"Te–Se": 2.65}, "neighbours": {"Te1": "4 Se at 2.79 Å [TeSe₄ square, angles 85 to 95°]", "Te2": "4 Se (2 at 2.65 and 2 at 3.00 Å, the nearest two 91° apart)", "Se1": "2 Te at 2.65 Å (91° apart)", "Se2": "4 Te (2 at 2.79 and 2 at 3.00 Å)"}, "lowest_mixture_of_other_formulas": [{"formula": "TeSe2", "space_group": "C2", "share_of_atoms": 0.714, "formation_energy_eV_per_atom": -0.014, "structure_is_from": "the Materials Project"}, {"formula": "Te2Se", "space_group": "C2", "share_of_atoms": 0.286, "formation_energy_eV_per_atom": -0.019, "structure_is_from": "our own calculations"}], "energy_above_that_mixture_meV_per_atom": 127}, "notes_on_the_results": {"notes": ["DFT reaches this structure both by itself and after a learned potential has taken the relaxation's first steps. No distortion of lower symmetry was looked for, except any that an order of spins or orbitals brings, so the crystal may be unstable against one.", "The crystal's relaxation moved far from the starting structure.", "Through its 4 Se, Te1 shares edges with 4 Te, and corners with 4 Te (Te–Se–Te 137°). Through its 4 Se, Te2 shares edges with 3 Te, and corners with 2 Te (Te–Se–Te 137°).", "The strongest bonds, judged by their lengths, form chains, and the shortest contact between those is Te–Se at 3.23 Å.", "No moments survive from a start with parallel spins.", "Its electrons could fill whole bands, but these overlap the next by at least 0.75 eV."]}, "run_times": {"relaxation_and_ground_state": ["The learned potential PET-MAD, first guess at the structure, which DFT may not use (7 atoms): 16 s on 4 vCPUs (AMD EPYC).", "r²SCAN+rVV10 single point, 3 runs (7 atoms): from 9 s (144 k-points, light settings) to 15 s (48 k-points, spin-polarised) on 4 vCPUs (AMD EPYC), summing to 38 s.", "r²SCAN+rVV10 single point (7 atoms, 144 k-points, spin-polarised, light settings): 6 s on 16 vCPUs (AMD EPYC).", "r²SCAN+rVV10 relaxation, 5 runs (7 atoms): from 10 s (81 k-points, 10 steps) to 50 s (432 k-points, 12 steps) on 16 vCPUs (AMD EPYC), summing to 2.1 min.", "r²SCAN+rVV10 single point with band energies, 3 runs (7 atoms, 225 k-points): from 7 s (bands at 24 k-points) to 14 s (bands at 315 k-points) on 16 vCPUs (AMD EPYC), summing to 30 s.", "r²SCAN+rVV10 single point with density of states (7 atoms, 108 k-points, 864-point k-mesh for the density of states): 8 s on 16 vCPUs (AMD EPYC).", "r²SCAN+rVV10+SOC single point with density of states (7 atoms, 108 k-points, 864-point k-mesh for the density of states): 27 s on 16 vCPUs (AMD EPYC).", "Together these used 56 vCPU-minutes."]}}